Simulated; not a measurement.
{"fragment": "CH2CHCH", "formula": "C3H4", "face": "IrSi(011)", "about": "Part of a network of reactions for the thermal atomic layer deposition of IrSi on itself. The slab was cut from the crystal at rev-vdW-DF2's lattice (a = 5.556, b = 3.295, c = 6.265 Å), and is 7.4 Å thick, with its lowest 50% of atoms held and Si outermost. In rev-vdW-DF2 it had the lowest surface energy, by only 1 to 3%, of 38 endings of 9 low-index faces that aren't polar, each in its smallest cell, at chemical potentials midway between those of the film's equilibria with its two neighbouring solids. In rev-vdW-DF2's tests of this slab with Cl, CO and an adatom, a finer k-mesh than the energies' moved an energy of adsorption by up to 0.03 eV (1.6%), and more held layers by 0.07 eV (4.1%), where the percentages are of those energies' mean size.", "method": "Plane-wave PAW DFT. rev-vdW-DF2 made the structures and vibrations, from starts that learned potentials proposed, and r²SCAN+rVV10, optB88-vdW and RPBE are single points on those structures. optB88-vdW is close kin to rev-vdW-DF2, so their agreement shows little, and RPBE has no dispersion, so it binds large fragments too weakly. A star marks what is adsorbed. Each fragment is alone in its cell on a clean face, where a film that grows is crowded and rough. Energies are electronic, with no zero-point energy unless they say so. The slab is Ir48Si48, with its lowest 48 atoms held, in a cell of 1.57 nm² by 25 Å, with a dipole correction. Its k-mesh is 2×2 shifted for structures and 2×2 shifted for energies, which are extrapolated from a Gaussian smearing of 0.2 eV. Each energy had a search for lower electronic states. rev-vdW-DF2's also tested for a magnet, and the other methods have spin only where it found one. Free molecules and solids were relaxed in rev-vdW-DF2 too, in cells and meshes of their own, and each method has one cutoff for them and the slab. Atoms count as bonded within 1.22 times the sum of their covalent radii plus 0.1 Å, and hollows of different stacking aren't told apart. Wavenumbers are with the slab held still, so by the reduced mass the stretch of a bond to one of its atoms is too low, by up to about half where that atom is much the lighter.", "search": "The learned potential PET-MAD relaxed 112 starts, which were made by docking it at random sites. It then tried 64 changes to the lowest. Another learned potential relaxed 144 more starts. DFT relaxed 5 of the proposed structures.", "known_errors": ["Against 9 binding energies of H, O and small molecules on Ru, Rh and Ir, derived from measurements, the mean absolute error was 0.33 eV (29% of the mean size) in rev-vdW-DF2, 0.49 (43%) in r²SCAN+rVV10, 0.33 (29%) in optB88-vdW and 0.29 (25%) in RPBE. In rev-vdW-DF2, all of them were too strong. RPBE's error is mostly that of NH₃ and two alkanes, which it binds too weakly or not at all. In rev-vdW-DF2, 7 differences between them of over 0.2 eV (0.61 on average) were 25% off, and 100% had the right sign. So rev-vdW-DF2 missed our pass mark (0.2 eV and 25%, with differences under 50% off and 85% right in sign). Trends between faces are barely tested. No measured case had a halogen, a precursor or a large ligand, or was on Mo or a compound.", "A random 75 early fragments were searched again, about three times as hard and from another seed. In rev-vdW-DF2 that found a state over 0.1 eV lower (3% of a mean formation energy) in 6 of them, by at most 0.8 eV. The larger ones among them had had about 50 to 65 starts on PET-MAD, where later ones have 112."], "first_starts_that_became_something_else_on_PET-MAD": {"CH2CCH* + H*": 2}, "formation_energy_eV": {"reaction": "3 CH4(g) → CH2CHCH* + 4 H2(g)", "rev-vdW-DF2": 2.37, "r²SCAN+rVV10": 2.49, "optB88-vdW": 2.4, "RPBE": 3.4, "range": "1.03 eV, 39% of their mean size (0.12 eV without RPBE)", "signs": "agree"}, "in_rev-vdW-DF2": {"bonded": "C to 1 Ir and 1 Si; C to 1 Ir; C to 1 Si", "bonds_to_the_slab_Å": {"C1–Si(s)": [1.86], "C1–Ir(s)": [2.26], "C3–Ir(s)": [2.37], "C5–Si(s)": [1.9]}, "own_bonds_Å": {"C1–H2": 1.1, "C1–C3": 1.41, "C3–H4": 1.1, "C3–C5": 1.51, "C5–H6": 1.1, "C5–H7": 1.1}, "bader_charge_e": -1.24, "bader_charges_e": {"C1": -0.75, "H2": 0.05, "C3": -0.06, "H4": 0.05, "C5": -0.6, "H6": 0.03, "H7": 0.04}, "work_function_eV": {"clean": 4.95, "with_it": 4.68}, "d_band_centre_of_the_bonded_atoms_when_clean_eV": -2.08, "largest_move_of_a_slab_atom_Å": 0.22, "poses_and_their_eV_above_it_on_the_structures_mesh": [["C to 1 Ir and 1 Si; C to 1 Ir; C to 1 Si", 0.0], ["C to 1 Ir and 1 Si; C to 1 Si", 0.07], ["C to 1 Si (×2)", 0.22], ["C to 1 Ir; C to 1 Si", 0.31]], "structure_Å": "C1 0.00 0.00 1.30; H2 -1.07 0.18 1.49; C3 0.88 1.05 1.65; H4 0.39 1.98 1.98; C5 2.35 0.96 1.98; H6 2.67 1.78 2.63; H7 2.63 -0.01 2.41; Ir(s) 0.57 0.90 -0.69; Si(s) 0.35 -1.46 0.19; Si(s) 2.92 1.16 0.17"}, "run_times": ["a search for a fragment's poses with the learned potential PET-MAD (103 atoms): 327 s on 16 vCPUs (AMD EPYC).", "relaxations with a learned potential, and not DFT (103 atoms): 12 s on one shared H100.", "rev-vdW-DF2 relaxation of a slab, 6 runs (96 to 103 atoms): 55 to 359 s each on 16 vCPUs (AMD EPYC, Intel Xeon).", "rev-vdW-DF2 single point on a slab, with a search for lower electronic states, 4 runs (96 to 103 atoms): 29 to 371 s each on 16 vCPUs (AMD EPYC, Intel Xeon).", "r²SCAN+rVV10 single point on a slab, with a search for lower electronic states, 2 runs (96 to 103 atoms): 116 to 222 s each on 16 vCPUs (AMD EPYC, Intel Xeon).", "optB88-vdW single point on a slab, with a search for lower electronic states, 2 runs (96 to 103 atoms): 31 to 40 s each on 16 vCPUs (AMD EPYC).", "RPBE single point on a slab, with a search for lower electronic states, 2 runs (96 to 103 atoms): 21 to 35 s each on 16 vCPUs (AMD EPYC, Intel Xeon).", "rev-vdW-DF2 force constants of an adsorbate by finite differences in the DFT code, 2 runs (103 atoms): 315 to 853 s each on 16 vCPUs (AMD EPYC, Intel Xeon)."]}